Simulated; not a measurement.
{"formula": "BiMnIn2S6", "space_group": "P2_1/m", "property": "effective masses", "method": {"name": "r²SCAN+rVV10 without spin–orbit coupling or phonons, as the bare bands' conductivity masses, averaged over each edge's carriers at 300 K", "program": "The DFT code and BoltzTraP2 26.3.1", "known_error": "We have no test on magnets or on bands as narrow as its holes', whose masses depend strongly on the functional, and whose real carriers often hop as small polarons."}, "notes": ["The layers lie in the bc plane.", "By the lengths of its bonds it only just counts as layered, so the mass within its layers needn't be that of separate sheets.", "A carrier's mass is the harmonic mean over directions.", "The distance to the next band is the least at one k-point, among the states within 0.1 eV of the edge.", "The masses are averaged over magnetic domains.", "The moments are held in their order, which a real crystal may have lost at 300 K. Another order, even of nearly the same energy, can halve or double a heavy mass.", "Values are capped at 50 mₑ. A heavier mass is only rough, and the interpolation's noise can make it far too light.", "The remaining notes are on the crystal's structure and ground state.", "Without a U, the gap in r²SCAN+rVV10 of a compound with moments on an open d shell can be several times too narrow.", "r²SCAN+rVV10 can choose the wrong magnetic order, or give one to a crystal that really has none."], "caution": "Some of these results are doubtful; see the notes after them.", "structure": {"cell": {"a": 11.212, "b": 3.866, "c": 12.37, "beta": 115.11}, "sites": [["Bi", "2e", 0.0992, 0.25, 0.3932], ["Mn", "2e", 0.608, 0.25, 0.8933], ["In", "2e", 0.2274, 0.25, 0.7696], ["In", "2e", 0.4603, 0.25, 0.3618], ["S", "2e", -0.0011, 0.25, 0.7709], ["S", "2e", 0.2973, 0.25, 0.1325], ["S", "2e", 0.4299, 0.25, 0.7087], ["S", "2e", 0.6534, 0.25, 0.5748], ["S", "2e", 0.6568, 0.25, 0.0903], ["S", "2e", 0.8666, 0.25, 0.4]], "relaxed_in": "r²SCAN+rVV10", "starting_structure": "a calculated one from the Open Quantum Materials Database"}, "values": {"electron_mass_mₑ": 2.1, "electron_masses_by_direction_mₑ": {"along b": 0.72, "at 10° from the normal to the ab plane": 29, "at 10° from a": "over 50"}, "electron_mass_within_layers_mₑ": 1.4, "electron_density_of_states_mass_mₑ": 3.7, "effective_density_of_conduction_states_at_300_K_per_cm3": 1.8e+20, "distance_to_the_next_conduction_band_of_its_spin_eV": 0.11, "hole_mass_mₑ": 4.5, "hole_masses_by_direction_mₑ": {"at 12° from c": 3.4, "along b": 3.5, "at 12° from the normal to the bc plane": 13}, "hole_mass_within_layers_mₑ": 3.5, "hole_density_of_states_mass_mₑ": 4.4, "effective_density_of_valence_states_at_300_K_per_cm3": 2.4e+20, "distance_to_the_next_valence_band_of_its_spin_eV": 0.02}, "ground_state": {"method": "r²SCAN+rVV10", "program": "dft", "energy_above_hull_meV_per_atom": 84, "magnetic_order": "antiferromagnetic"}, "notes_on_the_results": {"notes": ["Electrons: 0.72 mₑ along b, 29.0 at 10° from the normal to the ab plane and 58 at 10° from a, with a harmonic mean of 2.07. Within the layers the mass runs from 0.72 mₑ along b to 34.7 along c, with a harmonic mean of 1.41. Their density-of-states mass, with all bands and valleys, is 3.72 mₑ. At the edge's own wavevector, the next band of its spin lies 0.17 eV higher. Among the states within 0.1 eV of the edge, that vertical distance falls to about 0.11 eV.", "The gap of these bands, 0.72 eV, is well under HSE06's, 1.26, but HSE06 can overstate the gaps of such compounds, so either may be the nearer.", "The magnetic cell is twice as large as the crystal's primitive cell. That folds the bands, so the next band can be the same one, brought from another wavevector.", "The remaining notes are on the crystal's structure and ground state.", "The crystal's relaxation moved far from the starting structure.", "The ground state's band edges weren't searched for again with spin–orbit coupling, so its gap with that may be too wide."]}, "run_times": {"this_property": ["r²SCAN+rVV10 single point with band energies, 8 runs (40 atoms, 45 k-points, spin-polarised): from 53 s (bands at 1 k-point) to 5.3 min (bands at 160 k-points) on 16 vCPUs (AMD EPYC), summing to 29 min.", "BoltzTraP2, band interpolation and Boltzmann transport (40 atoms, 22 bands, 511 irreducible k-points): 5 s on 4 vCPUs (AMD EPYC).", "Together these used 7.8 vCPU-hours."]}}